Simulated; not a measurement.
{"formula": "Be", "space_group": "P6_3/mmc", "property": "the optical frequencies, with the atoms that move in each", "method": {"name": "lattice dynamics at Γ, starting from the crystal as relaxed in MS2", "program": "VASP 6.6.1", "run_in": "MS2", "as_run": ["VASP calculated the vibrations at Γ from displacements in MS2, for the relaxed crystal."], "in_general": "The harmonic frequencies at the zone centre of the primitive cell are calculated in the ground state's own method and magnetic order, for a metal or an insulator. They leave out the longitudinal shift, anharmonicity and the rest of the zone, so they can't show that a crystal is stable. Against 15 or more crystals' measurements, r²SCAN's and HSE06's highest frequency was typically 2 or 3% off, more if soft. Our DFT code gives the force constants, or VASP the forces on displaced atoms, from which our own scripts take them. The scripts impose the crystal's symmetry and the acoustic sum rule, and find the modes."}, "notes": ["VASP calculated the vibrations at Γ from displacements in MS2, for the relaxed crystal."], "values": {"lowest_optical_vibration_at_Γ_in_cm⁻¹": 487, "highest_vibration_at_Γ_without_the_longitudinal_shift_in_cm⁻¹": 690}, "structure": {"cell": {"a": 2.26, "c": 3.547}, "sites": [["Be", "2c", "1/3", "2/3", 0.25]], "relaxed_in": "MS2", "starting_structure": "a measured one from the Crystallography Open Database"}, "notes_on_the_results": {"notes": ["Optical vibrations at Γ in cm⁻¹: 487 (×2), 690.", "The root mean square of all the frequencies at Γ, with the three acoustic ones as zero, is 398 cm⁻¹."]}, "run_times": {"this_calculation": ["VASP, MS2 forces in one displaced cell for Γ phonons, 2 runs (2 atoms, 15,979 k-points): 25 to 53 s each on 16 vCPUs (AMD EPYC)."]}}